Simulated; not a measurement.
{"formula": "C40H28CuN2O6", "space_group": "P-1", "property": "magnetic ground state among collinear orders", "method": {"name": "r²SCAN+rVV10", "program": "dft", "known_error": "On insulators without a U in our tests, it told rightly whether a magnet has a net moment or is an antiferromagnet in 124 of 135, missed measured ordered moments by 0.4 μB on average, and gave an order to 9 of 22 that really have none. Its competing phases and elements may have used any of our builds. Put on one zero, their energies agreed within 0.13 meV per atom in nine of ten, but about one magnetic run in fifty ended in another state."}, "notes": ["The moments are spins alone, and a site's is that within a sphere whose radius is about 0.4 of its atom's shortest bond.", "A label such as O1 counts that element's sites, in the structure's order.", "r²SCAN binds monovalent Cu in oxides too weakly against divalent Cu and the metal, by about 0.1 eV for each Cu atom in our test against measurement. So it makes Cu₂O unstable against CuO and Cu, though the real one is stable.", "Without a U, the gap in r²SCAN+rVV10 of a compound with moments on an open d shell can be several times too narrow."], "caution": "Some of these results are doubtful; see the notes after them.", "structure": {"cell": {"a": 8.41, "b": 9.734, "c": 10.577, "alpha": 112.28, "beta": 96.55, "gamma": 108.73}, "sites": [["N", "2i", 0.2584, 0.0673, 0.9108], ["H", "2i", 0.02, 0.574, 0.9041], ["H", "2i", 0.0634, 0.1175, 0.7136], ["H", "2i", 0.0796, 0.9211, 0.5251], ["H", "2i", 0.1079, 0.3616, 0.9254], ["H", "2i", 0.1766, 0.7171, 0.5461], ["H", "2i", 0.2172, 0.8301, 0.7907], ["H", "2i", 0.2595, 0.8247, 0.1009], ["H", "2i", 0.3251, 0.3085, 0.0347], ["H", "2i", 0.3337, 0.0363, 0.3921], ["H", "2i", 0.361, 0.6086, 0.9658], ["H", "2i", 0.4135, 0.59, 0.7262], ["H", "2i", 0.4586, 0.5689, 0.1902], ["H", "2i", 0.5011, 0.1558, 0.6445], ["H", "2i", 0.4768, 0.1091, 0.2265], ["Cu", "1a", 0, 0, 0], ["C", "2i", 0.023, 0.2081, 0.702], ["C", "2i", 0.0023, 0.5349, 0.189], ["C", "2i", 0.0489, 0.347, 0.8219], ["C", "2i", 0.0572, 0.813, 0.4305], ["C", "2i", 0.0852, 0.556, 0.3223], ["C", "2i", 0.1123, 0.698, 0.4428], ["C", "2i", 0.1182, 0.286, 0.2335], ["C", "2i", 0.1448, 0.4377, 0.338], ["C", "2i", 0.1842, 0.1843, 0.2737], ["C", "2i", 0.282, 0.2456, 0.4171], ["C", "2i", 0.3054, 0.4013, 0.5134], ["C", "2i", 0.3138, 0.9537, 0.8397], ["C", "2i", 0.3543, 0.1574, 0.4664], ["C", "2i", 0.3751, 0.2202, 0.977], ["C", "2i", 0.3989, 0.4695, 0.655], ["C", "2i", 0.3945, 0.8533, 0.0988], ["C", "2i", 0.4461, 0.2238, 0.6061], ["C", "2i", 0.4685, 0.3804, 0.7002], ["C", "2i", 0.4509, 0.7343, 0.0242], ["C", "2i", 0.4844, 0.9876, 0.8311], ["O", "2i", 0.0351, 0.2265, 0.1001], ["O", "2i", 0.1537, 0.044, 0.1794], ["O", "2i", 0.2383, 0.4913, 0.4737]], "relaxed_in": "r²SCAN+rVV10", "starting_structure": "a measured one from the Crystallography Open Database"}, "values": {"magnetic_order": "ferromagnetic", "kind_of_order_is_decided_in_this_method": false, "net_moment_μB_per_formula_unit": 1.0, "magnetisation_T": 0.016, "site_moments_μB": {"Cu": 0.72, "O1": 0.06, "O2": 0.05}}, "ground_state": {"method": "r²SCAN+rVV10", "program": "dft", "energy_above_hull_meV_per_atom": 229}, "notes_on_the_results": {"notes": ["Its volume ends 8% smaller than in the measured structure from which it began. The calculation leaves out thermal and zero-point expansion.", "The magnetic order is undecided, since the lowest states are too close to rank with confidence. One of them has opposed spins and no net moment, and the values are for another. The spins lie 8.4 Å or more apart and hardly couple, so they would be paramagnetic at all but the lowest temperatures.", "This is the lowest state found from nine collinear starts. With the full k-points, and relaxed only where that promised a gain, the best other state, in which the share of Cu–Cu pairs that are opposed is none at 8.41 Å, none at 9.73 Å and all at 10.58 Å, lies within 0.1 meV per Cu of it."]}}